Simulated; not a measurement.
{"formula": "Rb2Pd3PtO6", "space_group": "R-3m", "property": "electric field gradients and quadrupole couplings", "method": {"name": "r²SCAN", "program": "dft", "known_error": "In our tests on 74 crystals, 83 quadrupole couplings of various elements lay typically 10% from the measured ones, and within 25% four times in five, though small ones can be far off."}, "notes": ["The gradients are for atoms at rest. Vzz is the tensor's principal value of largest size. A coupling is the size of eQVzz/h, for the isotope's tabulated quadrupole moment Q (Stone, IAEA, INDC(NDS)-0833, 2021).", "Spin–orbit coupling is left out, which can move the gradients at and beside Pt. In our tests it moved some heavy elements' by next to nothing, and Bi's in Bi₂Se₃ by over half.", "The remaining notes are on the crystal's structure and ground state.", "In our tests on compounds of Rh, Ir, Pd, Pt or Au with oxygen or a halogen, the gap in r²SCAN was typically 30 to 50% narrower than HSE06's, which may itself be too wide."], "caution": "Some of these results are doubtful; see the notes after them.", "values": {"sites": {"Rb": {"Vzz_1e21_V_per_m2": -10.1, "asymmetry": 0.0, "Vzz_axis": "along c", "isotope": "87Rb", "quadrupole_coupling_size_MHz": 32.5, "highest_NQR_line_MHz": 16.3}, "Pd": {"Vzz_1e21_V_per_m2": null}, "Pt": {"Vzz_1e21_V_per_m2": null}, "O": {"Vzz_1e21_V_per_m2": -5.33, "asymmetry": 1.0, "isotope": "17O", "quadrupole_coupling_size_MHz": 3.3, "highest_NQR_line_MHz": 0.873}}}, "structure": {"cell": {"a": 6.204, "c": 19.207}, "sites": [["Rb", "6c", 0, 0, 0.3291], ["Pd", "9d", 0.5, 0, 0.5], ["Pt", "3b", 0, 0, 0.5], ["O", "18h", 0.166, 0.834, 0.2176]], "relaxed_in": "r²SCAN", "starting_structure": "a calculated one, made by putting other elements into a structure from the Materials Project or the Crystallography Open Database and relaxing it with the learned potential PET-OMat"}, "ground_state": {"method": "r²SCAN", "program": "dft", "energy_above_hull_meV_per_atom": 0, "magnetic_order": "none"}, "notes_on_the_results": {"notes": ["In 10²¹ V/m², Vzz comes out as −16.2 (asymmetry 0.38) at Pd and +3.88 (asymmetry 0.00) at Pt. That isn't given as a value, since it's what is left of large parts that cancel, on which our codes have disagreed.", "Where the asymmetry is near 1, Vzz's sign and axis say little."]}, "run_times": {"this_property": ["r²SCAN single point with electric field gradients (12 atoms, 200 k-points): 17 s on 4 vCPUs (Intel Xeon)."]}}